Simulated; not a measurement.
{"formula": "FeSe2", "space_group": "Pnnm", "property": "the elastic constants, and the bulk, shear and Young's moduli", "method": {"name": "small strains, starting from the crystal as relaxed in PBEsol", "program": "our DFT code", "run_in": "PBEsol", "as_run": ["Our DFT code strained the relaxed crystal, in PBEsol."], "in_general": "The cell is strained slightly along each independent direction, its atoms are relaxed, and the elastic constants are read from the stresses, in the ground state's own method and magnetic order. The moduli are Hill's means for a dense polycrystal at 0 K. They say how a perfect crystal gives at first, and nothing of when it yields or breaks. Our DFT code, VASP or ABINIT gives the forces and stresses, and our own scripts fit the constants to them. Outside our DFT code they also relax the atoms, and they correct VASP's stress for its cutoff."}, "notes": ["Our DFT code strained the relaxed crystal, in PBEsol."], "structure": {"cell": {"a": 4.722, "b": 5.689, "c": 3.546}, "sites": [["Fe", "2a", 0, 0, 0], ["Se", "4g", 0.2188, 0.3667, 0]], "relaxed_in": "PBEsol", "starting_structure": "a measured one from the Crystallography Open Database"}, "values": {"bulk_modulus_in_GPa": 139, "shear_modulus_in_GPa": 103, "Young's_modulus_in_GPa": 249}, "notes_on_the_results": {"notes": ["Elastic constants in GPa (atoms relaxed under strains of about 1%, x along a and y in the plane of a and b): C₁₁ = 243, C₁₂ = 54.4, C₁₃ = 101, C₂₂ = 332, C₂₃ = 50.6, C₃₃ = 263, C₄₄ = 76.4, C₅₅ = 116, C₆₆ = 130.", "A polycrystal, by Hill's mean: bulk modulus 139 GPa, shear modulus 103 GPa, Young's modulus 249 GPa, Poisson's ratio 0.20."]}, "run_times": {"this_calculation": ["Our DFT code, PBEsol relaxation in a fixed cell for the elastic constants, 6 runs (6 atoms, 3,192 k-points, 3 steps): 28 to 55 s each on 16 vCPUs, summing to 3.6 min."]}}